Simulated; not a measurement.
{"formula": "NiRe2O8", "space_group": "C2/m", "property": "orbital make-up of the electronic states", "method": {"name": "r²SCAN+U+rVV10 (U = 2.4 eV on Ni), with Löwdin's projections of the states", "program": "our DFT code", "known_error": "In our tests on eleven compounds of Cr to Ni, VASP's U, which acts on other orbitals than our DFT code's, gave the d states 1 to 9 points more of the valence edge, in one made the lowest empty state another band's, and moved the d states' centre up by up to 0.4 eV and the anion's p down by up to 0.6 in the five where those were compared, while another choice of orbitals often changes a share by 10 to 60% of itself."}, "notes": ["Our DFT code projects the states on free atoms' orbitals, made orthogonal by Löwdin's method, and our own script averages over energy, so counts and shares are approximate.", "A shell's centre is the mean energy of the middle 80% of its filled states, over all its element's atoms, and its marks are the means around their 10% and 90% points. Its count includes its share of the bonds, so a formally empty shell has one too.", "What a shell has below the lowest energy that is counted, as in the 2s bands of N, O and F, is left out, so its count can be short.", "Energies are from the valence-band top, and states are counted down to −12 eV. A shell may have gaps between its marks, so its centre is a mean and needn't be a level. Weight in a distant band can pull a mark far out, and the centre too.", "The U lowers the filled states of the shell that it acts on and raises the empty ones, so these figures depend on its size.", "The shares of the highest filled and the lowest empty state are means over any states that are degenerate with them. Those within 0.3 eV can differ, since a flatter band nearby can outweigh that state.", "The rest of the states lies in shells that aren't named, such as most elements' outer s, or in no orbital, as between the atoms. Most metals' empty p shells aren't projected on, so their neighbours' counts and shares take in part of that weight.", "These states are calculated without spin–orbit coupling, which would split Re 5d.", "The remaining notes are on the crystal's structure and ground state.", "In our tests on oxides of divalent Mn or Ni, the gap in r²SCAN with a U was mostly too narrow, by up to 1.8 eV.", "r²SCAN+U+rVV10 can choose the wrong magnetic order, or give one to a crystal that really has none."], "caution": "The crystal's structure or ground state is in some doubt; see the notes after the results.", "values": {"filled_shells": {"Ni 3d": {"electrons_per_atom": 8.1, "centre_eV": -2.09, "lower_mark_eV": -5.0, "upper_mark_eV": -0.4}, "Re 5d": {"electrons_per_atom": 3.9, "centre_eV": -4.66, "lower_mark_eV": -5.7, "upper_mark_eV": -3.1}, "O 2p": {"electrons_per_atom": 4.7, "centre_eV": -2.52, "lower_mark_eV": -5.3, "upper_mark_eV": -0.6}}, "shares_within_0.3_eV_of_the_valence_band_top_percent": {"O 2p": 65, "Ni 3d": 33, "Re 5d": 1, "the rest": 2}, "shares_within_0.3_eV_of_the_conduction_band_bottom_percent": {"Re 5d": 38, "O 2p": 31, "Ni 3d": 24, "the rest": 6}, "shares_of_the_highest_filled_state_percent": {"O 2p": 59, "Ni 3d": 40, "the rest": 1}, "shares_of_the_lowest_empty_state_percent": {"Ni 3d": 39, "Re 5d": 33, "O 2p": 23, "the rest": 5}, "other_spins_edge_below_the_valence_band_top_eV": 0.17, "other_spins_edge_above_the_conduction_band_bottom_eV": 0.16, "top_and_bottom_have_opposite_spins": false}, "structure": {"cell": {"a": 9.624, "b": 5.747, "c": 5.658, "beta": 91.65}, "sites": [["Ni", "2a", 0, 0, 0], ["Re", "4i", 0.3277, 0, 0.294], ["O", "4i", 0.1483, 0, 0.2579], ["O", "4i", 0.3623, 0, 0.5924], ["O", "8j", 0.1069, 0.2506, 0.8335]], "relaxed_in": "r²SCAN+U+rVV10 (U = 2.4 eV on Ni)", "starting_structure": "a calculated one from the Materials Project"}, "ground_state": {"method": "r²SCAN+U+rVV10", "program": "our DFT code", "energy_above_hull_meV_per_atom": 0, "magnetic_order": "ferromagnetic", "kind_of_order_is_decided_in_this_method": false}, "notes_on_the_results": {"notes": ["The remaining notes are on the crystal's structure and ground state.", "The crystal's relaxation began in space group P-3 with 11 atoms in the primitive cell, and didn't keep that symmetry.", "The magnetic order is undecided, since an order that lay near or below parallel spins in rougher runs has no final run on this structure."]}, "run_times": {"this_property": ["Our DFT code, r²SCAN+U+rVV10 single point with density of states (44 atoms, 45 k-points, 360-point k-mesh for the density of states, spin-polarised): 8.1 min on 16 vCPUs (AMD EPYC)."]}}